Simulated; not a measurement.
{"formula": "MnCr2IrO8", "space_group": "Cmmm", "property": "magnetic ordering temperature, exchange couplings and magnons", "method": {"name": "r²SCAN linear response, with a classical Monte Carlo", "program": "The DFT code and UppASD 6.0.2"}, "notes": ["These values belong to the calculated collinear order, which may well not be the real one, and another order would have others.", "The spins are turned slightly, with all the electrons free to relax, and the energy is mapped on E = −Σ J e·e over pairs of unit vectors, so a positive J favours parallel spins.", "The response leaves out the U with which the crystal was relaxed.", "The Curie–Weiss temperature is much rougher than an ordering temperature, and can have the wrong sign where couplings compete.", "A coupling's neighbours are the number of such pairs that an atom of its first site has, on average.", "An element's sites are numbered as they come in the structure.", "The values leave out spin–orbit coupling.", "The remaining notes are on the crystal's structure and ground state.", "The magnetic orders were compared without spin–orbit coupling, which is strong on Ir, and can change which is lowest.", "r²SCAN+U can choose the wrong magnetic order, or give one to a crystal that really has none."], "caution": "Some of these results are doubtful; see the notes after them.", "values": {"curie_temperature_K": 260, "mean_field_temperature_K": 418, "curie_weiss_temperature_K": 235, "model_keeps_the_order": true, "magnon_bandwidth_meV": 263, "spin_wave_stiffness_meV_Å2": 232, "exchange_stiffness_pJ_per_m": 4.7, "mean_spins_with_what_they_induce_μB": {"Mn": 2.76, "Cr": 1.62}, "chief_couplings": [{"pair": "Cr–Cr", "distance_Å": 2.92, "neighbours": 1, "J_meV": 26.6}, {"pair": "Cr–Cr", "distance_Å": 3.03, "neighbours": 1, "J_meV": 51.4}, {"pair": "Cr–Cr", "distance_Å": 4.46, "neighbours": 4, "J_meV": 2.7}, {"pair": "Cr–Cr", "distance_Å": 7.0, "neighbours": 2, "J_meV": 4.2}, {"pair": "Mn–Cr", "distance_Å": 3.47, "neighbours": 4, "J_meV": 3.9}, {"pair": "Mn–Cr", "distance_Å": 3.47, "neighbours": 4, "J_meV": -1.4}, {"pair": "Mn–Cr", "distance_Å": 5.48, "neighbours": 4, "J_meV": 2.9}, {"pair": "Mn–Cr", "distance_Å": 5.48, "neighbours": 4, "J_meV": 0.3}, {"pair": "Mn–Mn", "distance_Å": 4.46, "neighbours": 4, "J_meV": -2.1}]}, "structure": {"cell": {"a": 6.286, "b": 6.317, "c": 5.942}, "sites": [["Mn", "2a", 0, 0, 0], ["Cr", "4l", 0, 0.5, 0.2454], ["Ir", "2d", 0, 0, 0.5], ["O", "4g", 0.3035, 0, 0], ["O", "4h", 0.3072, 0, 0.5], ["O", "8n", 0, 0.1948, 0.2434]], "relaxed_in": "r²SCAN+U (U = 1.7 eV on Mn and 1 eV on Cr)", "starting_structure": "a calculated one from the Alexandria database"}, "ground_state": {"method": "r²SCAN+U", "program": "dft", "energy_above_hull_meV_per_atom": 5, "magnetic_order": "ferrimagnetic", "kind_of_order_is_decided_in_this_method": false}, "notes_on_the_results": {"notes": ["An oxide or a halide without a gap is often a false metal, whose couplings can be far from the real crystal's.", "In this calculation it is a metal. The moments on Ir (0.77 μB) and O2 (0.11 μB) count as induced, and not as spins. Induced moments are by Hirshfeld's partitioning.", "All of one atom's couplings add up to: Mn +25.1, Cr +120 meV. The model fades them out between 12 and 24 Å, and each sum is of the faded ones, though the chief couplings are given whole.", "In the model this order is stable against every small turn, so no spiral, canting or other order lies lower.", "The magnons are from linear spin-wave theory without anisotropy. Their stiffness is the geometric mean of three principal values that run from 95 to 380 meV Å². The higher magnons would be broadened by the electrons' spin flips.", "The response is on a k-mesh of 864 points, with a smearing of 0.1 eV.", "A metal's distant couplings converge slowly. In our test on 142 metals of up to 16 atoms, by the force theorem, a k-mesh 1.5 times as fine, with the couplings faded out by 36 Å, changed the mean-field temperature by a median 1%. It changed those stiffnesses and magnon speeds that we would give as values by a median 3%, and one in ten by over 14%, and it reversed the order's stability against small turns in 9 of the metals.", "The remaining notes are on the crystal's structure and ground state.", "The magnetic order is undecided, since the lowest states are too close to rank with confidence.", "The crystal comes out as a metal with its U, which suits insulators: a U favours moments, and an order of charges or orbitals that would open a gap can be missed."]}, "run_times": {"this_property": ["r²SCAN single point (12 atoms, 144 k-points, spin-polarised, light settings): 17 s on 4 vCPUs (AMD EPYC).", "r²SCAN single point with exchange couplings (12 atoms, 864 k-points, spin-polarised): 8.4 min on 8 vCPUs (Intel Xeon).", "UppASD, classical Heisenberg Monte Carlo temperature scan with the model's ground state and spin waves (3 spins and 2,200 couplings per cell, supercells of some thousands of spins): 7.6 min on 2 vCPUs (AMD EPYC).", "Together these used 84 vCPU-minutes."]}}